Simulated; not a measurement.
{"formula": "Ti2Ir3Zn2", "space_group": "C2/m", "property": "relaxed structure and formation energy", "method": {"name": "r²SCAN", "program": "our DFT code", "known_error": "On alloys and other crystals with few anions or none in our tests, it missed measured formation enthalpies by 0.05 eV per atom and volumes by 1.5% on average. Its competing phases and elements may have used any of our builds. Put on one zero, their energies agreed within 0.13 meV per atom in nine of ten, but about one magnetic run in fifty ended in another state."}, "notes": ["A learned potential took the relaxation's first steps, and DFT finished it. No distortion of lower symmetry was looked for, except any that an order of spins or orbitals brings, so the crystal may be unstable against one.", "The values with spin–orbit coupling rest on a further run, with no atom moved. All the others leave it out. In our tests on six compounds, our DFT code and VASP differed by 0.01 eV per atom on average in the coupling's effect on the formation energy.", "The hull is built from a list of measured and predicted phases of these elements, in the same method. Most of those were relaxed by a learned potential and then loosely by DFT, which in a few left the potential's cell as it was.", "In our tests the cohesive energies of 22 transition metals missed by 0.4 eV per atom on average, and a compound carries its elements' errors in proportion.", "The states at the Fermi level are averaged over about 0.1 eV.", "A label such as Ir1 counts that element's sites, in the structure's order.", "The formation energy is relative to ω-Ti (lower in r²SCAN than its usual form), fcc Ir and hcp Zn.", "Our list of phases has no other structure of this formula, so none was compared."], "structure": {"cell": {"a": 7.512, "b": 4.371, "c": 7.233, "beta": 118.98}, "sites": [["Ti", "4i", 0.2591, 0, 0.8402], ["Ir", "2a", 0, 0, 0], ["Ir", "4i", 0.4514, 0, 0.2515], ["Zn", "4i", 0.1869, 0, 0.4058]], "relaxed_in": "r²SCAN", "before_relaxation": {"source": "a calculated one from the Alexandria database", "space_group": "C2/m", "cell": {"a": 7.525, "b": 4.42, "c": 7.25, "beta": 118.36}, "sites": [["Ti", "4i", 0.2615, 0, 0.842], ["Ir", "2a", 0, 0, 0], ["Ir", "4i", 0.4488, 0, 0.2515], ["Zn", "4i", 0.1805, 0, 0.4082]]}}, "values": {"formation_energy_eV_per_atom": -0.665, "energy_above_hull_meV_per_atom": 95, "cohesive_energy_eV_per_atom": 5.48, "band_gap_eV": 0.0, "states_at_fermi_level_per_eV_per_atom": 0.45, "unenhanced_sommerfeld_coefficient_mJ_per_K2_per_mol_of_atoms": 1.06, "density_g_per_cm3": 12.84, "volume_Å3_per_atom": 14.84, "magnetic_order": "none", "formation_energy_with_spin_orbit_eV_per_atom": -0.654, "band_gap_with_spin_orbit_eV": 0.0, "states_at_fermi_level_with_spin_orbit_per_eV_per_atom": 0.47, "dimensions_of_bonding": 3, "is_polar": false, "nearest_neighbours_Å": {"Zn–Zn": 2.51, "Ti–Ir": 2.56, "Ir–Zn": 2.57}, "neighbours": {"Ti": "7 Ir at 2.56 to 2.71 Å, 4 Zn (1 at 2.92, 1 at 2.93 and 2 at 2.97 Å) and 3 Ti (1 at 3.22 and 2 at 3.23 Å)", "Ir1": "2 Zn at 2.57 Å, 6 Ti (2 at 2.70 and 4 at 2.71 Å) and 6 Ir (2 at 2.97 and 4 at 2.98 Å)", "Ir2": "4 Ti (1 at 2.56, 2 at 2.59 and 1 at 2.60 Å), 4 Zn (1 at 2.65, 2 at 2.69 and 1 at 2.71 Å) and 4 Ir (1 at 2.97, 2 at 2.98 and 1 at 3.30 Å)", "Zn": "2 Zn at 2.51 Å, 5 Ir at 2.57 to 2.71 Å and 4 Ti (1 at 2.92, 1 at 2.93 and 2 at 2.97 Å)"}, "lowest_mixture_of_other_formulas": [{"formula": "TiIr2Zn", "space_group": "Fm-3m", "share_of_atoms": 0.571, "formation_energy_eV_per_atom": -0.801, "structure_is_from": "the Materials Project"}, {"formula": "TiIrZn", "space_group": "P-3m1", "share_of_atoms": 0.429, "formation_energy_eV_per_atom": -0.708, "structure_is_from": "OQMD"}], "energy_above_that_mixture_meV_per_atom": 95}, "notes_on_the_results": {"notes": ["No lower state came from starting with parallel or opposed spins."]}, "run_times": {"relaxation_and_ground_state": ["The learned potential PET-MAD, first guess at the structure, which DFT may not use (7 atoms): 11 s on 4 vCPUs (AMD EPYC).", "Our DFT code, r²SCAN single point, 9 runs (7 atoms): from 9 s (324 k-points, light settings) to 35 s (320 k-points, spin-polarised, light settings) on 4 vCPUs (Intel Xeon), summing to 2.6 min.", "Our DFT code, r²SCAN single point, 5 runs: from 5 s (14 atoms, 144 k-points, spin-polarised, light settings) to 10 s (14 atoms, 162 k-points, spin-polarised, light settings) on 16 vCPUs (AMD EPYC), summing to 40 s.", "Our DFT code, r²SCAN relaxation (7 atoms, 360 k-points, 6 steps): 7 s on 16 vCPUs (AMD EPYC).", "Our DFT code, r²SCAN single point with band energies (7 atoms, 448 k-points, bands at 578 k-points): 25 s on 16 vCPUs (Intel Xeon).", "Our DFT code, r²SCAN single point with density of states (7 atoms, 196 k-points, 1,568-point k-mesh for the density of states): 31 s on 16 vCPUs (Intel Xeon).", "Our DFT code, r²SCAN+SOC single point with density of states (7 atoms, 196 k-points, 1,568-point k-mesh for the density of states): 22 s on 16 vCPUs (Intel Xeon).", "Together these used 44 vCPU-minutes."]}}